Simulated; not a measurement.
{"formula": "SrBi", "space_group": "P6_3/mmc", "property": "relaxed structure and formation energy", "method": {"name": "r²SCAN+rVV10", "program": "dft", "known_error": "On compounds with a large volume per atom in our tests, it missed measured formation enthalpies by 0.06 eV per atom and volumes by 1.7% on average. Its competing phases and elements may have used one too. Put on one zero, their energies agreed within 0.13 meV per atom in nine of ten, but about one magnetic run in fifty ended in another state."}, "notes": ["A learned potential took the relaxation's first steps, and DFT finished it. No distortion of lower symmetry was looked for, except any that an order of spins or orbitals brings, so the crystal may be unstable against one.", "The hull is built from a list of measured and predicted phases of these elements, in the same method. Most of those were relaxed by a learned potential and then loosely by DFT, which in a few left the potential's cell as it was.", "Without spin–orbit coupling, which lowers free atoms of Tl, Pb, Bi and Po, the cohesive energy is too high.", "The states at the Fermi level are averaged over about 0.1 eV."], "caution": "Some of these results are doubtful; see the notes after them.", "values": {"formation_energy_eV_per_atom": -1.015, "energy_above_hull_meV_per_atom": 6, "cohesive_energy_eV_per_atom": 3.26, "band_gap_eV": 0.0, "states_at_fermi_level_per_eV_per_atom": 0.28, "unenhanced_sommerfeld_coefficient_mJ_per_K2_per_mol_of_atoms": 0.66, "density_g_per_cm3": 6.3, "volume_Å3_per_atom": 39.09, "magnetic_order": "none", "formation_energy_with_spin_orbit_eV_per_atom": -1.011, "band_gap_with_spin_orbit_eV": 0.0, "states_at_fermi_level_with_spin_orbit_per_eV_per_atom": 0.37, "dimensions_of_bonding": 3, "is_polar": false, "nearest_neighbours_Å": {"Bi–Bi": 3.38, "Sr–Bi": 3.43}, "neighbours": {"Sr": "6 Bi at 3.43 Å", "Bi": "2 Bi at 3.38 Å and 6 Sr at 3.43 Å"}, "lowest_mixture_of_other_formulas": [{"formula": "Sr11Bi10", "space_group": "I4/mmm", "share_of_atoms": 0.808, "formation_energy_eV_per_atom": -1.06, "structure_is_from": "the Materials Project"}, {"formula": "Sr2Bi3", "space_group": "Pnna", "share_of_atoms": 0.192, "formation_energy_eV_per_atom": -0.855, "structure_is_from": "the Materials Project"}], "energy_above_that_mixture_meV_per_atom": 6}, "structure": {"cell": {"a": 5.17, "c": 6.754}, "sites": [["Sr", "2c", "1/3", "2/3", 0.25], ["Bi", "2a", 0, 0, 0]], "relaxed_in": "r²SCAN+rVV10", "before_relaxation": {"source": "a calculated one from the Alexandria database", "space_group": "P6_3/mmc", "cell": {"a": 5.27, "c": 6.696}, "sites": [["Sr", "2c", "1/3", "2/3", 0.25], ["Bi", "2a", 0, 0, 0]]}}, "notes_on_the_results": {"notes": ["The values with spin–orbit coupling rest on a further run, with no atom moved. All the others leave it out. The states vary steeply with energy near the Fermi level, so their average can be far from the density at that level itself.", "The formation energy is relative to fcc Sr (ferromagnetic in r²SCAN+rVV10, unlike the real metal; the moments lower it by about 8 meV per atom) and rhombohedral Bi.", "Another structure of this formula, one built by analogy with a form of SrAs, in space group P-62m, lies 1 meV per atom above the crystal, which counts as a tie, and has nearly the same volume.", "No moments survive from a start with parallel spins. The first, coarse run had moments, which died in the relaxation.", "Its electrons could fill whole bands, but these overlap the next by at least 0.91 eV."]}, "run_times": {"relaxation_and_ground_state": ["The learned potential PET-MAD, first guess at the structure, which DFT may not use (4 atoms): 9 s on 4 vCPUs (Intel Xeon).", "r²SCAN+rVV10 single point, 3 runs (4 atoms): from 5 s (245 k-points, light settings) to 8 s (100 k-points, spin-polarised) on 4 vCPUs (AMD EPYC), summing to 19 s.", "r²SCAN+rVV10 relaxation, 3 runs (4 atoms, 5 steps): from 9 s (294 k-points, spin-polarised) to 11 s (1,690 k-points) on 16 vCPUs (AMD EPYC), summing to 31 s.", "r²SCAN+rVV10 single point with band energies (4 atoms, 384 k-points, bands at 146 k-points): 12 s on 4 vCPUs (AMD EPYC).", "r²SCAN+rVV10 single point with density of states (4 atoms, 1,089 k-points): 17 s on 4 vCPUs (AMD EPYC).", "r²SCAN+rVV10+SOC single point with density of states (4 atoms, 1,089 k-points): 13 s on 16 vCPUs (AMD EPYC).", "Together these used 16 vCPU-minutes."]}}